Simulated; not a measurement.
{"material": "AlN with Sc on 25% of the cation sites, as a (0001) film at -2% biaxial strain", "series": ["AlN with n Sc on cation sites, in a cell of 48 formula units, as a film at -2% strain: the number n changes", "AlN with 12 Sc on cation sites, in a cell of 48 formula units, as a film: the strain changes"], "method": "Plane-wave PAW DFT in our DFT code, with static nuclei, in a neutral periodic cell of 48 formula units, Al36Sc12N48. Structures were searched with the learned potential PET-MAD, which also proposed the steps, and relaxed on r²SCAN+rVV10's forces at the k-point (¼, ¼, ¼). Values in r²SCAN, PBEsol and LDA are each relaxed again in that functional, on its own lattice, and HSE06's are single points on the r²SCAN+rVV10 structures. Energies, gaps and charges are taken on four k-points that include Γ, after a search for lower electronic states, which also tries spin in the main method, and in the others if the gap is narrow. A gap is between the last filled and the first empty level there, a defect's included. The smooth cutoff is centred at 570 eV, or 510 eV in HSE06. The film is a bulk cell with no surfaces, whose plane is held at this strain from the same composition's stress-free wurtzite phase (positive is tensile). Its height is free. The cations are in one fixed quasi-random arrangement. Coordinations are Hoppe's effective ones, with their weighted bond lengths. The dopants' and vacancies' sites aren't searched again in the reversed state, so it can differ in energy. Uniform reversal is a climbing elastic band on which the columns of atoms along c are held in step. The atoms are otherwise free. A barrier is its top over the starting state. That top wasn't tested for a second unstable direction, so a lower way may lie beside it. The polarisation is half the charge that a reversal moves along c, by Berry phases. Those phases, and the images' and the reversed state's energies, are at (¼, ¼, ¼). The steepest slope is the field along c at which the band's own path would run downhill throughout. Nothing is relaxed in a field, so it only estimates the intrinsic coercive field. Real films switch by nuclei and moving walls, at lower fields. The free path holds no atoms, and its barrier depends on the cell's size. It was searched with PET-MAD, on which its way between the saddles rests. The other methods have only the saddle that is highest in the main one.", "known_errors": ["The checks against measurements give mean differences, for r²SCAN+rVV10 unless another method is named. Our marks were set beforehand. A value's is in brackets, and changes between compositions or stresses have to be within 50% of their size, with 80% going the right way.", "The polarisation, against the remanent one of AlScN, AlBN, AlYN, AlGdN, GaScN and ZnMgO films: 7% off on 15 values (mark 10%); the changes are 37% off; 6 of 6 go the right way. This met our marks.", "The steepest slope of a uniform reversal's energy against its polarisation, in stress-free cells, against alloy films' coercive fields: 4.0 times as large on 9 values (mark 50%). This missed our marks. In clamped AlScN it's 6 times. Films switch by nuclei and moving walls.", "That slope's relative changes, against those of coercive fields: the changes are 39% off; 12 of 14 go the right way. This met our marks.", "Barriers have no measured values. Other dopants weren't checked, nor the effects of vacancies.", "VASP's r²SCAN+rVV10 differs by 1% on 6 barriers (of 228 meV per formula unit on average).", "In undoped crystals, on 24 barriers (of 409 meV per formula unit on average), the differences from the RPA are 3% for r²SCAN+rVV10, 4% for r²SCAN, 8% for PBEsol, 4% for LDA and 2% for HSE06.", "The free path is searched twice, the second time harder, and the lower sound one is kept. ", "Our DFT code warns that the Berry phases' mesh is coarse, but 2×2×4 k-points changed 7 polarisations by 0.2% at most.", "Another quasi-random arrangement of the dopants changed 12 uniform barriers by 4% on average, and 19 meV per formula unit at most."], "starting_state": {"r²SCAN+rVV10": {"a_A": 3.156, "c_A": 5.095, "c_over_a": 1.615, "mean_u": 0.3822, "least_and_most_buckling_of_a_column_A": [0.41, 0.68], "volume_per_cation_site_A3": 21.97, "by_element": {"Al": {"coordination": 4.0, "bond_A": 1.886, "bader_charge_e": 2.5}, "Sc": {"coordination": 4.0, "bond_A": 2.054, "bader_charge_e": 1.87}, "N": {"coordination": 3.8, "bond_A": 1.914, "bader_charge_e": -2.34}}, "mean_stress_in_the_plane_GPa": -7.5}, "gap_eV": {"r²SCAN+rVV10": 4.08, "HSE06": 4.99}}, "uniform_reversal": {"by the layered hexagonal structure": {"motion": "Each buckled layer flattens, and buckles the other way.", "barrier_meV_per_formula_unit": {"r²SCAN+rVV10": 438.7, "r²SCAN": 445.5, "PBEsol": 392.8, "LDA": 394.9, "HSE06": 434.1}, "polarisation_uC_per_cm2": {"r²SCAN+rVV10": 128.8, "r²SCAN": 128.7, "PBEsol": 127.9, "LDA": 129.6}, "steepest_slope_as_a_field_there_and_back_MV_per_cm": {"r²SCAN+rVV10": [35.6, 35.3], "r²SCAN": [35.7, 35.4], "PBEsol": [32.6, 32.2], "LDA": [33.9, 33.5]}, "reversed_state's_energy_meV_per_formula_unit": {"r²SCAN+rVV10": 4.2, "r²SCAN": 4.1, "PBEsol": 3.4, "LDA": 3.6}, "r²SCAN+rVV10": {"anions'_mean_travel_against_the_cations_A": 1.202, "effective_charge_of_an_anion_over_that_travel_e": -2.94, "images": {"charge_switched_uC_per_cm2": [0.0, 7.2, 19.0, 36.9, 61.4, 93.0, 128.7, 163.6, 194.7, 220.0, 238.2, 250.3, 257.5], "energy_meV_per_formula_unit": [0.0, 19.0, 74.2, 161.1, 274.4, 388.8, 438.4, 391.2, 280.9, 165.2, 77.7, 22.7, 4.2], "largest_force_left_eV_per_A": 0.03}}, "top": {"r²SCAN+rVV10": {"a_A": 3.156, "c_A": 4.569, "c_over_a": 1.448, "mean_u": 0.5002, "least_and_most_buckling_of_a_column_A": [-0.01, 0.01], "volume_per_cation_site_A3": 19.7, "by_element": {"Al": {"coordination": 3.2, "bond_A": 1.794, "bader_charge_e": 2.52}, "Sc": {"coordination": 4.1, "bond_A": 2.0, "bader_charge_e": 1.84}, "N": {"coordination": 3.2, "bond_A": 1.828, "bader_charge_e": -2.35}}, "mean_stress_in_the_plane_GPa": -42.9}, "gap_eV": {"r²SCAN+rVV10": 2.08, "HSE06": 2.85}}}}, "lowest_free_path_found": {"search": "PET-MAD relaxed 10 paths, towards 1 reversed state. The one that was kept, by its r²SCAN+rVV10 top, began as the route by the layered hexagonal structure, taken by single columns. It has 22 high summits in PET-MAD, of which r²SCAN+rVV10 refined 1.", "barrier_meV_per_formula_unit": {"r²SCAN+rVV10": 87.3, "r²SCAN": 83.2, "PBEsol": 83.4, "LDA": 87.2, "HSE06": 82.2}, "r²SCAN+rVV10": {"barrier_eV_per_cell": 4.19, "barrier_over_the_lowest_uniform_one": 0.2, "columns_at_the_top": {"under a fifth of the way": 7, "on their way": 1, "over four fifths of the way": 16}}, "top": {"r²SCAN+rVV10": {"a_A": 3.156, "c_A": 5.191, "c_over_a": 1.645, "mean_u": 0.5441, "least_and_most_buckling_of_a_column_A": [-0.73, 0.71], "volume_per_cation_site_A3": 22.38, "by_element": {"Al": {"coordination": 3.9, "bond_A": 1.879, "bader_charge_e": 2.5}, "Sc": {"coordination": 4.0, "bond_A": 2.049, "bader_charge_e": 1.88}, "N": {"coordination": 3.8, "bond_A": 1.906, "bader_charge_e": -2.34}}, "mean_stress_in_the_plane_GPa": -8.3}, "gap_eV": {"r²SCAN+rVV10": 3.93, "HSE06": 4.74}}}, "changes": {"from": "AlN with Sc on 25% of the cation sites, as a (0001) film at 0% biaxial strain", "the barrier to uniform reversal by the layered hexagonal structure, in meV per formula unit": {"r²SCAN+rVV10": 156.5, "r²SCAN": 154.0, "PBEsol": 152.6, "LDA": 158.4, "HSE06": 154.1, "methods_agree_on_the_sign": "yes"}, "the barrier on the lowest free path found, in meV per formula unit": {"r²SCAN+rVV10": 10.5, "r²SCAN": 8.8, "PBEsol": 10.0, "LDA": 11.3, "HSE06": 8.3, "methods_agree_on_the_sign": "yes"}, "the polarisation that reverses by the layered hexagonal structure, in μC/cm²": {"r²SCAN+rVV10": 11.9, "r²SCAN": 11.5, "PBEsol": 12.3, "LDA": 13.0, "methods_agree_on_the_sign": "yes"}}, "r²SCAN+rVV10_structure_at_the_top_by_the_layered_hexagonal_structure": {"cell_A": [[9.467, 0.0, 0.0], [0.0, 10.932, 0.0], [0.0, 0.0, 9.138]], "fractional_positions": {"Al": "0.9959 0.0089 0.9733; 0.1541 0.2561 0.9664; 0.9986 0.1655 0.2278; 0.1642 0.4123 0.2257; 0.9960 0.0020 0.4680; 0.1565 0.2503 0.4738; 0.9902 0.1674 0.7132; 0.1556 0.4174 0.7134; 0.9994 0.4977 0.9666; 0.0020 0.6705 0.2253; 0.1635 0.9233 0.2206; 0.9957 0.5028 0.4730; 0.1603 0.7525 0.4706; 0.9934 0.6665 0.7156; 0.1591 0.9202 0.7205; 0.3276 0.1730 0.2203; 0.5022 0.4077 0.2244; 0.5059 0.2461 0.4734; 0.3314 0.4933 0.9686; 0.5025 0.7403 0.9657; 0.5002 0.9217 0.2244; 0.5041 0.7491 0.4749; 0.5061 0.9148 0.7167; 0.8364 0.2522 0.9719; 0.6672 0.1605 0.2230; 0.6722 0.9981 0.4713; 0.8300 0.2491 0.4695; 0.6746 0.1605 0.7208; 0.8390 0.4152 0.7179; 0.6743 0.5037 0.9679; 0.8346 0.7485 0.9699; 0.8387 0.9194 0.2286; 0.6747 0.5011 0.4721; 0.8352 0.7519 0.4708; 0.6766 0.6709 0.7175; 0.8391 0.9167 0.7126", "Sc": "0.1570 0.7516 0.9702; 0.3339 0.0019 0.9715; 0.5048 0.2532 0.9737; 0.3337 0.0001 0.4695; 0.3249 0.1706 0.7208; 0.5115 0.4179 0.7186; 0.3298 0.6620 0.2197; 0.3326 0.4921 0.4695; 0.3302 0.6695 0.7198; 0.6745 0.9907 0.9705; 0.8392 0.4144 0.2218; 0.6687 0.6705 0.2219", "N": "0.9999 0.0041 0.2242; 0.1598 0.2491 0.2231; 0.9948 0.1654 0.4710; 0.1488 0.4116 0.4693; 0.9979 0.0052 0.7172; 0.1438 0.2570 0.7179; 0.9958 0.1706 0.9704; 0.1634 0.4187 0.9702; 0.0153 0.5098 0.2217; 0.1572 0.7609 0.2186; 0.9989 0.6663 0.4735; 0.1529 0.9144 0.4688; 0.9974 0.5031 0.7179; 0.1491 0.7577 0.7223; 0.9846 0.6565 0.9675; 0.1539 0.9279 0.9722; 0.3332 0.0060 0.2234; 0.5011 0.2429 0.2218; 0.3301 0.1835 0.4733; 0.5198 0.4090 0.4754; 0.3336 0.9871 0.7187; 0.5137 0.2398 0.7240; 0.3175 0.1801 0.9686; 0.5053 0.4311 0.9668; 0.3349 0.4790 0.2252; 0.4953 0.7621 0.2260; 0.3305 0.6769 0.4715; 0.5141 0.9122 0.4740; 0.3219 0.4899 0.7140; 0.5149 0.7512 0.7146; 0.3396 0.6571 0.9689; 0.4996 0.8997 0.9672; 0.6691 0.9961 0.2220; 0.8316 0.2369 0.2284; 0.6676 0.1614 0.4696; 0.8355 0.4153 0.4696; 0.6728 0.9966 0.7201; 0.8296 0.2519 0.7131; 0.6820 0.1669 0.9737; 0.8358 0.4149 0.9703; 0.6573 0.4935 0.2183; 0.8468 0.7582 0.2295; 0.6701 0.6656 0.4691; 0.8351 0.9171 0.4708; 0.6883 0.5103 0.7221; 0.8357 0.7545 0.7113; 0.6713 0.6681 0.9707; 0.8528 0.9072 0.9705"}}, "run_times": ["one route's r²SCAN+rVV10 relaxations and elastic bands in our DFT code, with starts and steps from PET-MAD (96 atoms): 655 s on 8 vCPUs (AMD EPYC).", "a search for paths with PET-MAD, and its r²SCAN+rVV10 saddles in our DFT code, 2 runs (96 atoms): 2,869 to 5,581 s each on 16 vCPUs (AMD EPYC).", "r²SCAN+rVV10 single points in our DFT code, with a search for lower electronic states and Bader charges (96 atoms): 246 s on 16 vCPUs (AMD EPYC).", "the phases, bands and saddle relaxed again in r²SCAN, in our DFT code, with steps from PET-MAD (96 atoms): 480 s on 8 vCPUs (AMD EPYC).", "r²SCAN single points in our DFT code, with a search for lower electronic states (96 atoms): 90 s on 16 vCPUs (AMD EPYC).", "the phases, bands and saddle relaxed again in PBEsol, in our DFT code, with steps from PET-MAD (96 atoms): 326 s on 8 vCPUs (AMD EPYC).", "PBEsol single points in our DFT code, with a search for lower electronic states (96 atoms): 30 s on 16 vCPUs (AMD EPYC).", "the phases, bands and saddle relaxed again in LDA, in our DFT code, with steps from PET-MAD (96 atoms): 517 s on 8 vCPUs (AMD EPYC).", "LDA single points in our DFT code, with a search for lower electronic states (96 atoms): 26 s on 16 vCPUs (AMD EPYC).", "HSE06 single points in our DFT code, with a search for lower electronic states (96 atoms): 31 s on one H200.", "r²SCAN+rVV10 single points in our DFT code, with a search for lower electronic states and Berry phases (96 atoms): 269 s on 16 vCPUs (AMD EPYC).", "r²SCAN single points in our DFT code, with a search for lower electronic states and Berry phases (96 atoms): 276 s on 16 vCPUs (AMD EPYC).", "PBEsol single points in our DFT code, with a search for lower electronic states and Berry phases (96 atoms): 62 s on 16 vCPUs (AMD EPYC).", "LDA single points in our DFT code, with a search for lower electronic states and Berry phases (96 atoms): 63 s on 16 vCPUs (AMD EPYC)."]}